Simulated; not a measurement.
{"material": "amorphous Si₄₃H₃₈C₁₉ at 2.251 g/cm³", "family": "covalent amorphous films", "design": {"base": "Si", "second": "H", "second_percent": 38, "third": "C", "third_percent": 19, "fourth": null, "fourth_percent": 0, "packing": 103}, "nominal_atomic_percent": {"C": 19.0, "H": 38.0, "Si": 43.0}, "method": "One cell of this glass, which learned potentials quenched from the melt and DFT then relaxed. One cell's values scatter about the glass's. Springs hindered gas molecules from forming while it was hot, and where there is Si they also hinder any O from bonding to C or H. The density is an input. So fast a quench leaves far more dangling bonds than a real film has, and the composition may really crystallise or unmix. VASP then calculated the cells in r²SCAN+rVV10 at one k-point, without spin. A learned potential proposes how the ions follow a strain or a field, and directions in which it slides are pinned. That can leave one cell's modulus a fifth too high. The moduli are Voigt's averages, an upper bound. Neighbours are counted within 0.4 Å of the sum of their covalent radii but not across four-membered rings, and their means are over the atoms other than hydrogen. The mean bond length averages each kind of bond's median, and leaves out bonds to hydrogen. The formation energy is from the elements' crystals and molecules, with no correction. The electrons' responses are plain r²SCAN's. The spectrum is of independent electrons on a finer mesh, with the empty bands raised by HSE06's shift. The index is at 633 nm, from ε∞ in a finite field, with that spectrum's dispersion.", "check_against_measurements": {"summary": "Against measurements on deposited films, at their measured densities, this method's mean error, and its root-mean-square error in a change, were: Young's modulus 15% high and 31% (9 cases, and 4 with no value); index 31% high and 76% (10 cases, and 7 with no value); dielectric constant κ 4% low and 23% (13 cases, and 1 with no value). Over amorphous materials of all sorts, they were 1% high and 2% for 50 bond lengths, and 1% high and 13% for 53 coordination numbers. The index did no better than predicting no change. No formation energy or thermal conductivity was compared.", "properties": {"Young's modulus": {"bar": "missed, with an error in a change of 31%, against a bar of 22% and 143% for predicting no change", "least_change_taken_as_resolved": "37%"}, "dielectric constant κ": {"bar": "missed, with an error in a change of 23%, against a bar of 15% and 40% for predicting no change", "least_change_taken_as_resolved": "27%"}, "mean bond length": {"bar": "missed, with an error in a change of 2.7% among films, against a bar of 2% and 22% for predicting no change", "least_change_taken_as_resolved": "4%"}, "mean coordination number": {"bar": "missed, with an error in a change of 13% (15% among films), against a bar of 10% and 69% for predicting no change", "least_change_taken_as_resolved": "17%"}}, "failed": {"refractive index": "an error in a change of 76%, against a bar of 3.5% and 18% for predicting no change"}}, "caution": "Some of these results are doubtful; see the notes after them.", "atoms_in_the_cell": {"C": 26, "H": 52, "Si": 59}, "density_g_per_cm3": 2.251, "youngs_modulus_gpa": 92.499, "mean_coordination": 4.047, "mean_bond_length_angstrom": 2.141, "formation_energy_ev_per_atom": 0.123, "pressure_gpa": 6.61, "bulk_modulus_gpa": 73.763, "shear_modulus_gpa": 35.825, "hse06_gap_between_levels_at_gamma_ev": 0.364, "failures": ["It gave no response to a field. Its gap in r²SCAN is under 0.25 eV, which is too narrow for a finite field."], "structure_from_the_learned_potential": {"cubic_cell_side_angstrom": 11.425, "positions_angstrom": {"C": [[5.206, 1.526, 2.197], [9.816, 10.323, 2.648], [6.236, 7.772, 4.302], [8.16, 0.684, 7.392], [0.6, 10.108, 7.63], [11.402, 1.313, 2.276], [0.94, 8.402, 2.356], [6.632, 0.899, 4.745], [9.572, 1.281, 4.711], [3.285, 8.547, 4.634], [1.574, 3.264, 0.802], [8.285, 9.915, 5.346], [1.385, 1.296, 5.128], [4.046, 5.596, 4.034], [8.272, 1.458, 1.979], [2.579, 5.396, 3.696], [5.639, 11.16, 5.022], [6.767, 10.272, 2.687], [11.229, 11.406, 7.668], [10.952, 4.501, 2.737], [1.008, 0.167, 2.233], [2.76, 0.947, 5.603], [11.006, 3.843, 5.692], [4.696, 2.817, 2.79], [2.035, 8.362, 5.455], [10.111, 3.885, 1.626]], "H": [[5.467, 3.579, 2.868], [1.95, 3.296, 11.209], [10.991, 9.89, 5.052], [1.337, 9.17, 5.261], [3.472, 0.964, 4.784], [6.155, 7.682, 3.202], [0.501, 7.572, 1.803], [1.679, 4.263, 1.221], [11.229, 0.419, 6.678], [1.556, 0.084, 3.169], [0.344, 3.68, 4.945], [0.227, 9.495, 6.811], [2.415, 4.386, 3.324], [1.449, 2.033, 4.333], [1.772, 0.318, 1.469], [2.253, 6.086, 2.917], [4.6, 6.944, 6.332], [3.04, 8.598, 3.578], [4.721, 9.305, 6.647], [1.928, 5.522, 4.562], [0.278, 3.82, 3.125], [4.777, 11.207, 4.358], [0.802, 1.744, 5.922], [0.845, 0.427, 4.767], [2.811, 11.378, 6.05], [10.801, 6.491, 4.337], [9.97, 8.089, 0.811], [11.382, 3.409, 6.614], [3.912, 3.245, 2.165], [1.649, 10.303, 7.394], [7.533, 4.739, 7.258], [3.731, 9.511, 4.871], [4.033, 10.219, 2.697], [0.309, 2.024, 3.034], [4.379, 4.786, 4.693], [2.605, 5.779, 6.668], [2.224, 2.589, 1.359], [10.354, 4.812, 3.58], [10.526, 1.011, 5.163], [2.259, 8.376, 6.52], [4.642, 5.485, 3.126], [0.935, 8.152, 3.409], [4.271, 2.678, 3.786], [5.42, 1.699, 1.142], [0.498, 5.7, 7.543], [4.382, 0.811, 2.203], [5.239, 11.19, 6.028], [1.521, 7.424, 5.255], [10.912, 4.914, 5.839], [11.109, 7.052, 6.297], [1.972, 8.467, 2.006], [0.086, 5.383, 2.408]], "Si": [[4.545, 7.213, 4.819], [8.282, 9.613, 1.857], [9.358, 3.077, 5.312], [9.917, 7.177, 7.163], [4.851, 3.801, 6.701], [7.898, 6.13, 6.85], [11.265, 2.593, 0.901], [3.238, 2.187, 6.902], [0.09, 9.985, 1.876], [6.928, 7.8, 8.121], [7.711, 4.173, 4.099], [2.602, 7.675, 8.887], [8.135, 2.547, 7.373], [6.865, 6.728, 0.782], [6.855, 11.284, 10.436], [8.181, 9.543, 11.032], [6.181, 3.351, 8.571], [9.056, 7.218, 1.655], [4.832, 10.813, 11.288], [6.763, 0.745, 2.86], [3.711, 9.711, 9.556], [3.341, 4.433, 9.491], [8.19, 5.024, 10.204], [8.668, 9.121, 7.03], [0.62, 8.923, 9.112], [9.522, 3.712, 8.857], [5.525, 5.996, 9.214], [9.621, 7.235, 3.877], [5.097, 3.426, 10.647], [9.82, 5.282, 0.448], [7.576, 6.474, 4.642], [9.468, 11.011, 8.153], [3.837, 5.819, 7.509], [8.221, 0.341, 5.565], [6.586, 0.045, 8.18], [9.768, 9.472, 4.321], [0.162, 4.726, 8.598], [2.404, 6.155, 10.685], [9.84, 10.953, 10.443], [0.483, 10.152, 11.04], [8.033, 7.41, 10.109], [0.513, 1.175, 8.954], [1.743, 3.057, 8.421], [5.375, 9.504, 7.954], [10.317, 7.464, 9.392], [8.341, 3.34, 2.033], [9.743, 0.766, 2.9], [6.484, 2.694, 5.42], [4.319, 7.488, 10.664], [0.139, 5.925, 10.58], [6.826, 4.376, 0.519], [4.761, 1.421, 8.42], [5.163, 9.765, 1.848], [4.807, 7.526, 1.448], [8.377, 1.183, 0.101], [3.946, 1.374, 10.616], [2.124, 0.061, 10.138], [10.221, 2.055, 10.34], [6.678, 9.626, 4.455]]}}, "structure_relaxed_by_dft": {"cubic_cell_side_angstrom": 11.425, "positions_angstrom": {"C": [[5.157, 1.502, 2.229], [9.8, 10.307, 2.596], [6.267, 7.765, 4.313], [8.17, 0.722, 7.391], [0.605, 10.122, 7.555], [11.383, 1.299, 2.225], [0.981, 8.381, 2.304], [6.633, 0.908, 4.741], [9.59, 1.26, 4.666], [3.243, 8.506, 4.677], [1.545, 3.253, 0.793], [8.32, 9.927, 5.326], [1.418, 1.379, 5.014], [4.119, 5.563, 4.14], [8.235, 1.449, 1.955], [2.655, 5.283, 3.818], [5.644, 11.152, 5.032], [6.743, 10.251, 2.688], [11.244, 0.012, 7.599], [10.938, 4.523, 2.711], [0.993, 0.153, 2.179], [2.742, 0.959, 5.595], [11.091, 3.897, 5.646], [4.69, 2.815, 2.82], [1.973, 8.152, 5.429], [10.07, 3.882, 1.624]], "H": [[5.494, 3.546, 2.895], [1.919, 3.248, 11.196], [11.027, 9.922, 4.982], [1.197, 8.891, 5.239], [3.511, 0.929, 4.827], [6.183, 7.7, 3.212], [0.565, 7.552, 1.726], [1.661, 4.263, 1.19], [11.266, 0.491, 6.624], [1.555, 0.07, 3.111], [0.43, 3.824, 4.884], [0.205, 9.497, 6.751], [2.542, 4.306, 3.342], [1.583, 2.107, 4.216], [1.757, 0.31, 1.408], [2.248, 6.031, 3.129], [4.698, 7.02, 6.374], [3.035, 8.597, 3.613], [4.597, 9.427, 6.677], [2.037, 5.274, 4.718], [0.286, 3.848, 3.079], [4.783, 11.181, 4.359], [0.796, 1.861, 5.758], [0.864, 0.535, 4.617], [2.7, 11.392, 6.053], [10.831, 6.508, 4.298], [10.038, 8.077, 0.812], [0.088, 3.485, 6.563], [3.917, 3.267, 2.191], [1.664, 10.294, 7.319], [7.592, 4.693, 7.198], [3.601, 9.488, 4.995], [4.006, 10.229, 2.738], [0.287, 2.015, 2.988], [4.502, 4.787, 4.823], [2.662, 5.67, 6.693], [2.183, 2.576, 1.371], [10.347, 4.821, 3.567], [10.529, 0.917, 5.104], [2.15, 8.125, 6.508], [4.717, 5.461, 3.23], [0.977, 8.102, 3.354], [4.269, 2.692, 3.825], [5.357, 1.659, 1.165], [0.617, 5.788, 7.563], [4.327, 0.79, 2.266], [5.241, 11.21, 6.037], [1.574, 7.178, 5.146], [10.887, 4.956, 5.818], [11.055, 7.006, 6.276], [2.019, 8.498, 1.963], [0.048, 5.412, 2.356]], "Si": [[4.573, 7.222, 4.881], [8.249, 9.609, 1.803], [9.463, 3.045, 5.327], [9.897, 7.154, 7.18], [4.879, 3.732, 6.855], [7.867, 6.126, 6.87], [11.225, 2.596, 0.875], [3.192, 2.198, 6.909], [0.085, 9.949, 1.835], [6.916, 7.876, 8.07], [7.741, 4.157, 4.149], [2.526, 7.638, 8.882], [8.181, 2.61, 7.289], [6.771, 6.724, 0.764], [6.866, 11.281, 10.439], [8.115, 9.484, 10.979], [6.267, 3.574, 8.833], [9.042, 7.241, 1.602], [4.843, 10.81, 11.304], [6.737, 0.729, 2.86], [3.722, 9.663, 9.61], [3.223, 4.437, 9.605], [8.163, 4.963, 10.166], [8.691, 9.134, 7.019], [0.589, 8.959, 9.059], [9.573, 3.751, 8.818], [5.501, 6.129, 9.193], [9.641, 7.236, 3.828], [4.963, 3.422, 10.76], [9.737, 5.251, 0.427], [7.62, 6.465, 4.65], [9.482, 11.036, 8.125], [3.796, 5.776, 7.656], [8.232, 0.354, 5.552], [6.559, 0.168, 8.196], [9.791, 9.478, 4.281], [0.201, 4.806, 8.589], [2.282, 6.208, 10.715], [9.783, 10.902, 10.424], [0.459, 10.16, 11.002], [7.953, 7.358, 10.079], [0.498, 1.148, 8.945], [1.693, 3.054, 8.425], [5.333, 9.604, 7.946], [10.259, 7.536, 9.391], [8.294, 3.334, 2.051], [9.724, 0.751, 2.854], [6.513, 2.688, 5.509], [4.227, 7.482, 10.738], [0.041, 5.975, 10.571], [6.797, 4.369, 0.534], [4.741, 1.589, 8.471], [5.124, 9.745, 1.876], [4.732, 7.49, 1.538], [8.346, 1.249, 0.057], [3.923, 1.351, 10.652], [2.128, 0.037, 10.097], [10.201, 2.065, 10.302], [6.696, 9.621, 4.468]]}}, "notes_on_the_results": {"known_limit": "A later test found that the cells of amorphous Si₄₃H₃₈C₁₉ at 2.251 g/cm³ (a packing of 103) have partly unmixed. On average, Si is 79% of the atoms in a cell's richer half and 23% in the other, where a random mix would give about 50% and 36%. The means over the cells may therefore depend on their size, and needn't be a uniform film's. "}, "run_times": ["melt and quenches on learned NEPs in LAMMPS, and an anneal on PET-MAD-S 1.6, 6 runs (136 to 137 atoms): 7,940 to 8,372 s each on 4 vCPUs (AMD EPYC).", "r²SCAN+rVV10 relaxation in VASP, 6 runs (136 to 137 atoms): 501 to 1,112 s each on 16 vCPUs (AMD EPYC, Intel Xeon).", "r²SCAN response to a field in VASP, with no result, 2 runs: 76 to 100 s each on 16 vCPUs (AMD EPYC).", "r²SCAN+rVV10 elastic constants in VASP, 6 runs (136 to 137 atoms): 706 to 1,457 s each on 16 vCPUs (AMD EPYC, Intel Xeon).", "HSE06 levels in VASP, 4 runs (136 to 137 atoms): 95 to 147 s each on 16 vCPUs (AMD EPYC, Intel Xeon).", "r²SCAN optical spectrum in VASP, 4 runs (136 to 137 atoms): 306 to 716 s each on 16 vCPUs (AMD EPYC).", "r²SCAN response to a field in VASP, 2 runs (136 to 137 atoms): 1,714 to 1,760 s each on 16 vCPUs (AMD EPYC).", "r²SCAN+rVV10 force constants in VASP, 2 runs (136 to 137 atoms): 801 to 930 s each on 16 vCPUs (AMD EPYC)."]}